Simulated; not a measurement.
{"material": "P4₂/mnm RuO₂(101) on I4/mcm Ir₃Si(101)", "family": "joints between two conductors", "design": {"substrate": "Ir3Si", "film": "RuO2", "fit": 1}, "method": "One abrupt interface between two stoichiometric slabs in vacuum, at 0 K, with the film strained to the substrate. Indices are on the axes of each space group's standard setting. Each crystal was relaxed beforehand in r²SCAN+rVV10 in VASP. The learned potential PET-MAD ranked its faces and endings, and with D3 chose the arrangement, and but for magnetic metals and some other magnets set the film's thinning and inner displacements and each slab's far face, which DFT holds as they are. r²SCAN+rVV10 in our DFT code (PAW, 480 eV, dipole correction) relaxed up to 6 Å on each side of the interface, and the same atoms of each slab alone, for up to three pairs of endings. The values are those of the pair with the highest work of separation less the cost of its two cuts, which is the potential's less what the bare slabs gain in DFT.", "check_against_measurements": {"summary": "The works were compared with published values for 30 pairs. The 6 pairs of solid elements, whose values rest on estimated surface energies, were 0.27 J/m² off (root mean square), but the 24 of a metal on a carbide, nitride or boride, mostly measured as liquid drops and then raised by 28% (the median by which the solid metals' calculated surface energies exceed their liquids' measured surface tensions), were 1.3 J/m² too high on average, and their differences hardly beat predicting none (1.15 against 1.26 J/m²). The work functions of 41 faces, nearly all of elements, were 0.31 eV off, and 0.11 eV too low on average. Works between other compounds, and the distance, are unchecked. About a fifth of the library was added after this comparison: most of its magnets, ordered alloys and semimetals, every crystal of over 24 atoms, and those with Pr, Nd or a noble gas.", "properties": {"work of separation": {"bar": "missed, with an error in a change of 1.18 J/m², against a bar of 0.45 and 1.44 for predicting no change", "least_change_taken_as_resolved": "1.45 J/m²"}, "contact potential": {"bar": "missed, with an error in a change of 0.41 eV, against a bar of 0.30 and 0.82 for predicting no change", "least_change_taken_as_resolved": "0.45 eV"}}}, "warnings": ["Nothing tests how far the two crystals would react in time, or whether this interface could be grown. Other faces, endings or oxygen contents can give very different values."], "substrate": {"formula": "Ir3Si", "space_group": "I4/mcm", "lattice_lengths_A": [5.228, 5.228, 7.962], "face": "(101)", "cells_in_the_ending": 1, "outer_planes_before_relaxing": "Ir₂Si, Ir at 0.6 Å, Ir₂Si at 2.4 Å, Ir at 2.8 Å", "on_the_relaxed_bare_face": "each element's outermost atom lies at a depth of 0.0 Å for Ir and 0.1 Å for Si", "bare_work_function_eV": 5.16}, "film": {"formula": "RuO2", "space_group": "P4_2/mnm", "lattice_lengths_A": [4.469, 4.469, 3.11], "face": "(101)", "cells_in_the_ending": 1, "outer_planes_before_relaxing": "O₂, Ru₂ at 0.8 Å, O₂ at 1.6 Å, O₂ at 2.6 Å", "on_the_relaxed_bare_face": "each element's outermost atom lies at a depth of 0.0 Å for O and 0.7 Å for Ru", "note": "The lattice lengths are the unstrained crystal's, and the bare levels the strained film's.", "bare_work_function_eV": 5.3}, "fit": "2 cells of RuO₂(101) on 2 of Ir₃Si(101), with [10-1] along [11-1], in 49.8 Å² and 108 atoms; the film is strained by +3.8% and −1.5% in the plane and −1.0% along its normal", "values": {"work_of_separation_J_per_m2": 2.72, "shortest_distance_across_A": 1.68, "contact_potential_eV": 0.13}, "standard_errors": {}, "definitions": {"work_of_separation_J_per_m2": "The energy to part the interface into two relaxed slabs, with the film still strained.", "shortest_distance_across_A": "The shortest distance between an atom of the substrate and one of the film.", "contact_potential_eV": "The film's work function less the substrate's, on the bare faces that join."}, "search": ["the learned potential PET-MAD, with D3's dispersion, relaxed 32 placings, and has a work of separation of 2.83 J/m² for this one", "Ir₃Si ends, before relaxing and in one cell of its face, in Ir₂Si, Ir at 0.6 Å, Ir₂Si at 2.4 Å, Ir at 2.8 Å", "RuO₂ ends, before relaxing and in one cell of its face, in O₂, Ru₂ at 0.8 Å, O₂ at 1.6 Å, O₂ at 2.6 Å"], "other_endings": [], "bonding": "shortest distance across 1.68 Å (O–Si, the film's atom first); contacts within 1.17 times their covalent radii and 0.7 Å of both atoms' shortest: O–Si 4.0 per nm² at 1.68–1.69 Å, O–Ir 4.0 per nm² at 1.93–1.94 Å, Ru–Ir 8.0 per nm² at 2.80–3.07 Å", "structure": {"cell_A": [[-2.614, 4.762, 0.0], [-7.841, -4.762, 0.0], [0.0, 0.0, 38.4]], "symbols": "Ir Ir Si Ir Ir Ir Si Ir Ir Ir Si Ir Ir Ir Si Ir Ir Ir Si Ir Ir Ir Si Ir Ir Ir Si Ir Ir Ir Si Ir Ir Ir Si Ir Ir Ir Si Ir Ir Ir Si Ir Ir Ir Si Ir O O Ru Ru O O O O Ru Ru O O O O Ru Ru O O O O Ru Ru O O O O Ru Ru O O O O Ru Ru O O O O Ru Ru O O O O Ru Ru O O O O Ru Ru O O O O Ru Ru O O", "substrate_atoms": 48, "positions_from_the_learned_potential_A": [[-3.61, 1.32, 7.02], [-2.69, 4.02, 7.19], [-7.71, -0.76, 7.08], [-8.84, -2.9, 7.36], [-6.87, -1.89, 9.09], [-2.59, 0.68, 9.36], [-7.84, -4.08, 9.21], [-9.47, -1.51, 9.59], [-6.17, -0.41, 11.2], [-7.84, -2.62, 11.52], [-2.62, 2.13, 11.49], [-8.8, -0.07, 11.78], [-1.65, 0.99, 13.39], [-2.61, 3.55, 13.66], [-7.85, -1.22, 13.69], [-4.27, 1.36, 13.95], [-8.82, -2.39, 15.58], [-2.63, 0.19, 15.79], [-7.79, -4.58, 15.91], [-3.57, 2.77, 16.12], [-9.47, -1.04, 17.85], [-7.74, -3.19, 18.01], [-2.73, 1.61, 18.26], [-6.85, -0.52, 18.25], [-6.22, -3.45, 7.02], [-5.3, -0.74, 7.19], [-2.48, -0.76, 7.08], [-6.22, 1.87, 7.36], [-4.26, 2.88, 9.09], [-7.82, 0.68, 9.36], [-5.23, 0.68, 9.21], [-4.24, -1.51, 9.59], [-0.95, -0.41, 11.2], [-5.22, 2.14, 11.52], [-5.24, -2.63, 11.49], [-3.58, -0.07, 11.78], [-6.88, 0.99, 13.39], [-5.22, -1.22, 13.68], [-2.62, -1.21, 13.68], [-6.88, -3.41, 13.96], [-6.21, 2.39, 15.58], [-7.87, 0.18, 15.83], [-5.2, 0.2, 15.89], [-6.19, -1.99, 16.13], [-4.22, -0.96, 17.79], [-5.2, 1.58, 17.94], [-5.34, -3.15, 18.21], [-1.66, -0.55, 18.2], [-4.96, 0.96, 31.31], [-3.97, -1.61, 31.38], [-5.44, -0.72, 30.64], [-4.97, 2.68, 30.63], [-2.27, -0.05, 29.96], [-3.18, 2.58, 29.9], [-5.69, 2.5, 28.86], [-4.86, -0.19, 28.89], [-6.4, 0.79, 28.15], [-3.08, -0.37, 28.17], [-3.15, 1.49, 27.42], [-1.34, -0.57, 27.39], [-3.87, -0.66, 26.36], [-5.72, 1.39, 26.38], [-4.6, -2.35, 25.64], [-3.95, 1.22, 25.64], [-4.0, 3.09, 24.9], [-2.19, 1.03, 24.89], [-4.72, 0.94, 23.84], [-3.94, -1.78, 23.87], [-5.43, -0.75, 23.11], [-4.8, 2.81, 23.09], [-2.29, -0.09, 22.42], [-3.03, 2.64, 22.39], [-5.57, 2.51, 21.24], [-4.77, -0.19, 21.31], [-6.25, 0.84, 20.54], [-3.04, -0.38, 20.55], [-3.06, 1.58, 19.9], [-1.19, -0.47, 20.07], [-8.88, -1.42, 31.31], [-7.89, -3.99, 31.38], [-1.51, 1.66, 30.64], [-8.89, 0.3, 30.63], [-6.19, -2.43, 29.96], [-7.1, 0.19, 29.9], [-9.61, 0.12, 28.86], [-8.78, -2.57, 28.89], [-2.48, 3.17, 28.15], [-7.0, -2.75, 28.17], [-7.07, -0.89, 27.42], [-5.26, -2.95, 27.39], [-7.79, -3.04, 26.36], [-9.64, -0.99, 26.38], [-0.68, 0.03, 25.64], [-7.87, -1.16, 25.64], [-7.92, 0.71, 24.93], [-6.1, -1.34, 24.88], [-8.66, -1.44, 23.85], [-7.86, -4.15, 23.87], [-1.55, 1.6, 23.12], [-8.68, 0.45, 23.13], [-6.13, -2.45, 22.44], [-6.91, 0.3, 22.41], [-9.45, 0.2, 21.32], [-8.73, -2.57, 21.38], [-2.31, 3.31, 20.66], [-7.01, -2.71, 20.66], [-7.09, -0.88, 20.12], [-5.2, -2.86, 19.86]], "relaxed_positions_A": [[-3.61, 1.32, 7.02], [-2.69, 4.02, 7.19], [-7.71, -0.76, 7.08], [-8.84, -2.9, 7.36], [-6.87, -1.89, 9.09], [-2.59, 0.68, 9.36], [-7.84, -4.08, 9.21], [-9.47, -1.51, 9.59], [-6.17, -0.41, 11.2], [-7.84, -2.62, 11.52], [-2.62, 2.13, 11.49], [-8.8, -0.07, 11.78], [-1.65, 0.99, 13.39], [-2.6, 3.56, 13.67], [-7.87, -1.19, 13.72], [-4.27, 1.38, 13.96], [-8.81, -2.38, 15.61], [-2.62, 0.22, 15.83], [-7.8, -4.56, 15.88], [-3.54, 2.78, 16.15], [-9.48, -0.99, 17.83], [-7.76, -3.19, 18.02], [-2.74, 1.65, 18.27], [-6.87, -0.49, 18.25], [-6.22, -3.45, 7.02], [-5.3, -0.74, 7.19], [-2.48, -0.76, 7.08], [-6.22, 1.87, 7.36], [-4.26, 2.88, 9.09], [-7.82, 0.68, 9.36], [-5.23, 0.68, 9.21], [-4.24, -1.51, 9.59], [-0.95, -0.41, 11.2], [-5.22, 2.14, 11.52], [-5.24, -2.63, 11.49], [-3.58, -0.07, 11.78], [-6.88, 0.99, 13.39], [-5.22, -1.2, 13.68], [-2.63, -1.18, 13.72], [-6.89, -3.38, 13.97], [-6.21, 2.39, 15.59], [-7.87, 0.2, 15.84], [-5.21, 0.22, 15.87], [-6.17, -1.97, 16.14], [-4.22, -0.95, 17.77], [-5.21, 1.58, 17.95], [-5.36, -3.1, 18.23], [-1.7, -0.54, 18.23], [-4.99, 0.96, 31.33], [-4.01, -1.6, 31.39], [-5.47, -0.72, 30.65], [-5.0, 2.69, 30.64], [-2.3, -0.04, 29.98], [-3.21, 2.58, 29.91], [-5.72, 2.5, 28.87], [-4.9, -0.19, 28.91], [-6.43, 0.79, 28.16], [-3.12, -0.37, 28.19], [-3.18, 1.49, 27.43], [-1.38, -0.56, 27.41], [-3.91, -0.65, 26.38], [-5.75, 1.4, 26.4], [-4.64, -2.35, 25.65], [-3.98, 1.22, 25.65], [-4.04, 3.11, 24.91], [-2.23, 1.04, 24.91], [-4.77, 0.95, 23.85], [-3.97, -1.76, 23.89], [-5.47, -0.73, 23.12], [-4.84, 2.83, 23.11], [-2.33, -0.06, 22.43], [-3.07, 2.65, 22.41], [-5.62, 2.55, 21.27], [-4.82, -0.16, 21.33], [-6.3, 0.88, 20.56], [-3.1, -0.33, 20.57], [-3.07, 1.62, 19.93], [-1.26, -0.46, 20.11], [-8.92, -1.42, 31.33], [-7.93, -3.98, 31.39], [-1.55, 1.66, 30.65], [-8.92, 0.31, 30.64], [-6.22, -2.43, 29.98], [-7.13, 0.2, 29.91], [-9.64, 0.12, 28.87], [-8.82, -2.57, 28.91], [-2.51, 3.18, 28.16], [-7.04, -2.75, 28.19], [-7.11, -0.89, 27.43], [-5.3, -2.95, 27.41], [-7.83, -3.03, 26.38], [-9.67, -0.98, 26.4], [-0.72, 0.03, 25.65], [-7.9, -1.16, 25.65], [-7.95, 0.73, 24.95], [-6.14, -1.32, 24.89], [-8.7, -1.44, 23.86], [-7.89, -4.14, 23.88], [-1.58, 1.62, 23.14], [-8.72, 0.47, 23.15], [-6.17, -2.43, 22.46], [-6.95, 0.33, 22.43], [-9.51, 0.23, 21.36], [-8.77, -2.52, 21.4], [-2.36, 3.36, 20.69], [-7.06, -2.67, 20.69], [-7.09, -0.85, 20.13], [-5.26, -2.87, 19.9]], "largest_force_eV_per_A": 0.055}, "run_times": ["structure search with the learned potential PET-MAD and D3 (108 atoms): 224 s on 16 vCPUs (AMD EPYC).", "r²SCAN+rVV10 relaxation of a slab in our DFT code, 3 runs (48 to 108 atoms): 85 to 223 s each on 16 vCPUs (AMD EPYC).", "r²SCAN+rVV10 single point of a slab in our DFT code, 3 runs (48 to 108 atoms): 62 to 263 s each on 16 vCPUs (AMD EPYC)."]}